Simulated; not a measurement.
{"title": "CH₃(g) + H* → CH₄(g), at a surface Si atom on H-covered Si(110)", "sort": "abstraction by a radical", "process": "epitaxy on Si from the vapour, or its doping, pretreatment or contamination", "equation": "CH₃(g) + H* → CH₄(g)", "surface": "H-covered Si(110): unreconstructed. Each dangling bond bears H. The site is a surface Si atom. In the equation, * marks a group on the surface.", "molecules": ["the methyl radical"], "series": [{"series": "abstraction by a radical, as the reaction changes (crystal: Si; face: (110); cover of the other sites: H; at a surface Si atom)", "what_changes": "the reaction", "here": "CH₃(g) + H* → CH₄(g)"}, {"series": "abstraction by a radical, as the face changes (reaction: CH₃(g) + H* → CH₄(g); crystal: Si; cover of the other sites: H; at a surface Si atom)", "what_changes": "the face", "here": "(110)"}, {"series": "abstraction by a radical, as the crystal changes (reaction: CH₃(g) + H* → CH₄(g); face: (110); cover of the other sites: H)", "what_changes": "the crystal", "here": "Si, at a surface Si atom"}], "method": {"slab": "The slab has 5 atomic layers, and was built at the bulk's r²SCAN+rVV10 lattice constants. Its lowest layer is held, as is the underside's ending of H. The top's reconstruction and cover were chosen, and weren't tested against others. For this record DFT relaxed all but the 24 held atoms of the slab's 84 (Si₆₀H₂₄), in a periodic cell of 11.53 by 10.87 Å at 90° (1.25 nm²) that is 25 Å high. Any DFT that went into making the slab beforehand, as for its lattice constants, was done in our DFT code, another plane-wave PAW code.", "dft": "Plane-wave PAW DFT in VASP 6.6.1, with a cutoff of 500 eV, a 2×2 mesh of k-points shifted from Γ by 0.5 and 0.5 of a step, Gaussian smearing of 0.02 eV and a dipole correction. Each gas is one molecule in a box, at the same cutoff. The PAW datasets are VASP's C_GW_new, H_GW and Si, whose projectors are applied in real space on slabs. Structures were converged on r²SCAN+rVV10's own forces, to 0.03 eV/Å unless a doubt says otherwise, by our optimiser, in which a learned potential only chooses the next point. Each energy is then a single point from a fresh start, with its total moment held at a whole number. Where a closed shell on a slab had orbitals that polarise easily, or a narrow gap, a start with opposed moments was tried too, and a triplet if that won, if the gap was narrow or, in r²SCAN+rVV10, if one atom had filled and empty levels close together. A molecule with a small gap was tried at other total moments. Other methods began from r²SCAN+rVV10's moments, and on a slab kept an open shell's total. The lowest state is given, and that search can miss a lower one. The values in HSE06-D3(BJ), rev-vdW-DF2 and RPBE are such single points on r²SCAN+rVV10's structures, and not those methods' own minima or saddles. RPBE has no dispersion term, so can put a state that dispersion binds, as it does a large adsorbed molecule, far too high. Short launches in RPBE start each run, seed its spins, and print the charges of r²SCAN+rVV10's orbitals, which they then hold still. Their energies and forces, of which VASP can warn, aren't used.", "search": "Paths were searched with the potential PET-MAD (PET-MAD-S 1.6, learned from r²SCAN without spin), with D3(BJ) added. From 1 choice of reacting atoms it relaxed 80 poses with the bonds half made, tried to climb from 7 of them to saddles, and drove the bonds from 10 other starts, and found 10 paths, repeats included. One of the lowest paths was then tried in DFT. Each saddle has a negative curvature in DFT, and was followed down on both sides. A lower path, or another reaction altogether, may exist. Any barrier between the gas and the path's start wasn't searched for in DFT.", "clusters": "A value “on a cluster” is the slab's in HSE06-D3(BJ), plus the named method's less HSE06-D3(BJ)'s on CH13Si4, which is cut from each structure around the reacting atoms, with H on its 7 cut bonds. A gas is its own cluster. Those runs are PySCF's, all-electron and scalar-relativistic (X2C), with density fitting and no counterpoise correction. The functionals are in x2c-TZVPPall with added diffuse functions, and the VV10 and rVV10 terms are evaluated on densities that were converged without them. CCSD(T) is on restricted Hartree–Fock orbitals in x2c-TZVPPall, with a frozen core, and without the empty natural orbitals that MP2 and HSE06 hardly fill. MP2 adds those orbitals and the step to x2c-QZVPPall with diffuse functions, without extrapolating. Whatever the cluster leaves out, such as most of a molecule's binding by dispersion, stays the hybrid's. As a test of the cut, the change from r²SCAN+rVV10 to HSE06-D3(BJ) in the reaction energy differs by 0.05 eV between cluster and slab, or 4% of that value. In six other cases, ωB97M-V's values on a cluster lay a mean 0.07 eV (6%) from its values on the whole slab in our DFT code, mostly binding more, and 0.19 eV (25%) for one adsorption.", "zero_point_terms": "They are harmonic, from the vibrations of 11 atoms at and around the reacting bonds, with all the others held. Each is for r²SCAN+rVV10's own states, and needn't suit a method whose value is between others. DFT's are from central differences of 0.03 Å, which soften the turning of an X–H, so that a free H₂'s or HF's reads up to about 200i cm⁻¹. "}, "known_errors": ["This sort of step missed our check against measurements. Against 3 measured activation energies for an H atom to take hydrogen from silicon or diamond, with zero-point terms added and the lowest of our mechanisms for each, r²SCAN+rVV10 was off by 0.15 eV on average (131% of their mean size), and too low in each. Most of that error is diamond's, as silicon has almost no barrier. These checks, and any counts of repeated searches, are from calculations in our DFT code, another code. On our DFT code's structures for 81 cases, VASP's barriers and energies differed from that code's by a mean 0.016 eV in r²SCAN+rVV10 (1.4% of their mean size), by 0.009 eV or less in HSE06-D3(BJ) and RPBE (under 1%), and by 0.031 eV in rev-vdW-DF2 (3%). In the 38 quickest of 64 cases that were repeated whole, r²SCAN+rVV10's values differed by a median 0.013 eV (1%). But three of those searches ended with another path or site, and had values up to fourfold, or 1.5 eV, apart.", "In 94 random steps of this kind, a second search with two to four times the tries found a path more than 0.1 eV lower, or one with no barrier, in 6, where barriers averaged 1.0 eV. Six slower ones hadn't ended, and neither search can find a mechanism that wasn't among its routes.", "In our DFT code, a finer k-mesh moved barriers and reaction energies by under 0.01 eV on average (under 1%), and by 0.17 eV at most.", "Energies are electronic ones, extrapolated to no smearing, with no zero-point, thermal or entropy terms and no spin–orbit coupling. They hold for this slab and coverage, and the slab's size wasn't varied for this case."], "reacting_bonds": {"site_and_mechanism": "the radical bonds to the H atom", "bonds_to_form": ["C85–H83"], "bonds_to_break": ["Si5–H83"]}, "outcome": "One saddle was found on the path.", "values": [{"quantity": "barrier", "definition": "The energy of the saddle less that of the path's start.", "eV": {"r²SCAN+rVV10": 0.07, "CCSD(T) on a cluster": 0.17, "HSE06-D3(BJ)": 0.06, "rev-vdW-DF2": -0.01, "RPBE": 0.05, "ωB97M-V on a cluster": 0.17}, "agreement": "The slab's 3 methods with dispersion lie on both sides of zero, and span 0.08 eV.", "zero_point_term_to_add_eV": {"r²SCAN+rVV10": 0.0}}, {"quantity": "saddle's energy from the gas", "definition": "The energy of the saddle less that of the reactants apart. It's negative where the saddle lies below the gas's level.", "eV": {"r²SCAN+rVV10": -0.04, "CCSD(T) on a cluster": 0.07, "HSE06-D3(BJ)": -0.07, "rev-vdW-DF2": -0.13, "RPBE": 0.11, "ωB97M-V on a cluster": 0.05}, "agreement": "The slab's 3 methods with dispersion agree on the sign, and span 0.09 eV. RPBE, without dispersion, has the opposite sign to r²SCAN+rVV10. CCSD(T) on a cluster has the opposite sign to r²SCAN+rVV10. ωB97M-V on a cluster has the opposite sign to r²SCAN+rVV10.", "zero_point_term_to_add_eV": {"r²SCAN+rVV10": 0.02}}, {"quantity": "reverse barrier", "definition": "The energy of the saddle less that of the path's end.", "eV": {"r²SCAN+rVV10": 1.24, "CCSD(T) on a cluster": 1.39, "HSE06-D3(BJ)": 1.37, "rev-vdW-DF2": 1.29, "RPBE": 1.37, "ωB97M-V on a cluster": 1.39}, "agreement": "The slab's 3 methods with dispersion span 0.13 eV, or 10% of r²SCAN+rVV10's value.", "zero_point_term_to_add_eV": {"r²SCAN+rVV10": -0.17}}, {"quantity": "largest rise", "definition": "Each method's own largest rise from one state to a later one, between the reactants and the products, among the states that it calculated. In r²SCAN+rVV10 it's from the path's end to the products apart.", "eV": {"r²SCAN+rVV10": 0.1, "CCSD(T) on a cluster": 0.17, "HSE06-D3(BJ)": 0.13, "rev-vdW-DF2": 0.11, "RPBE": 0.11, "ωB97M-V on a cluster": 0.17}, "agreement": "The slab's 3 methods with dispersion span 0.03 eV.", "zero_point_term_to_add_eV": {"r²SCAN+rVV10": -0.01}}, {"quantity": "adsorption energy", "definition": "The energy of the path's start less that of the reactants apart. It's negative where the gas binds, before it reacts. Only places near the reacting sites were searched.", "eV": {"r²SCAN+rVV10": -0.11, "CCSD(T) on a cluster": -0.1, "HSE06-D3(BJ)": -0.13, "rev-vdW-DF2": -0.12, "RPBE": 0.06, "ωB97M-V on a cluster": -0.12}, "agreement": "The slab's 3 methods with dispersion agree on the sign, and span 0.02 eV, or 18% of r²SCAN+rVV10's value. RPBE, without dispersion, has the opposite sign to r²SCAN+rVV10.", "zero_point_term_to_add_eV": {"r²SCAN+rVV10": 0.03}}, {"quantity": "reaction energy", "definition": "The energy of the products apart less that of the reactants apart. It's negative where the step releases energy. The surface after was relaxed from this path's end, and may not be in its lowest form.", "eV": {"r²SCAN+rVV10": -1.18, "CCSD(T) on a cluster": -1.21, "HSE06-D3(BJ)": -1.31, "rev-vdW-DF2": -1.31, "RPBE": -1.32, "ωB97M-V on a cluster": -1.24}, "agreement": "The slab's 3 methods with dispersion agree on the sign, and span 0.13 eV, or 11% of r²SCAN+rVV10's value. RPBE, without dispersion, has the same sign as r²SCAN+rVV10.", "zero_point_term_to_add_eV": {"r²SCAN+rVV10": 0.19}}, {"quantity": "reaction energy before anything leaves", "definition": "The energy of the path's end less that of the reactants apart.", "eV": {"r²SCAN+rVV10": -1.28, "CCSD(T) on a cluster": -1.32, "HSE06-D3(BJ)": -1.44, "rev-vdW-DF2": -1.42, "RPBE": -1.27, "ωB97M-V on a cluster": -1.34}, "agreement": "The slab's 3 methods with dispersion agree on the sign, and span 0.16 eV, or 12% of r²SCAN+rVV10's value. RPBE, without dispersion, has the same sign as r²SCAN+rVV10.", "zero_point_term_to_add_eV": {"r²SCAN+rVV10": 0.2}}, {"quantity": "desorption energy of what leaves", "definition": "The energy of the products apart less that of the path's end. It includes the surface's relaxation afterwards, and no barrier to it was searched for.", "eV": {"r²SCAN+rVV10": 0.1, "CCSD(T) on a cluster": 0.11, "HSE06-D3(BJ)": 0.13, "rev-vdW-DF2": 0.11, "RPBE": -0.05, "ωB97M-V on a cluster": 0.11}, "agreement": "The slab's 3 methods with dispersion agree on the sign, and span 0.03 eV. RPBE, without dispersion, has the opposite sign to r²SCAN+rVV10.", "zero_point_term_to_add_eV": {"r²SCAN+rVV10": -0.01}}], "rate_constants": {"about": "log₁₀ of rates in s⁻¹ over one saddle at one site, by harmonic transition-state theory. Each takes its method's energies, and r²SCAN+rVV10's quantum vibrations of the atoms that the zero-point terms cover, with those under 50 cm⁻¹ raised to that. The spread is that of the methods with dispersion. It isn't the whole error, since tunnelling, other paths, anharmonic motion and the other atoms' entropy are left out. None is given where a barrier is too low for the theory, or from a molecule that the method binds by under 3kT. They haven't been checked against measurements, and aren't rates of growth or etching.", "tables": [{"of": "From the gas over the saddle. It's for a free site and an ideal gas at 1 Torr, and holds while adsorbed molecules mostly desorb again. None is given where they would mostly fill the site.", "rates": [{"celsius": 400, "log10_per_second": {"r²SCAN+rVV10": 4.0, "CCSD(T) on a cluster": 3.1, "HSE06-D3(BJ)": 4.2, "rev-vdW-DF2": 4.7, "RPBE": 2.9, "ωB97M-V on a cluster": 3.3}, "spread_in_decades": 1.6}, {"celsius": 600, "log10_per_second": {"r²SCAN+rVV10": 4.1, "CCSD(T) on a cluster": 3.5, "HSE06-D3(BJ)": 4.3, "rev-vdW-DF2": 4.7, "RPBE": 3.3, "ωB97M-V on a cluster": 3.6}, "spread_in_decades": 1.2}, {"celsius": 800, "log10_per_second": {"r²SCAN+rVV10": 4.2, "CCSD(T) on a cluster": 3.7, "HSE06-D3(BJ)": 4.3, "rev-vdW-DF2": 4.7, "RPBE": 3.5, "ωB97M-V on a cluster": 3.8}, "spread_in_decades": 1.0}, {"celsius": 1000, "log10_per_second": {"r²SCAN+rVV10": 4.3, "CCSD(T) on a cluster": 3.9, "HSE06-D3(BJ)": 4.4, "rev-vdW-DF2": 4.7, "RPBE": 3.7, "ωB97M-V on a cluster": 4.0}, "spread_in_decades": 0.8}]}]}, "notes": ["Where two minima follow each other on the path, the saddle between them wasn't located. They can differ in conformation or in bonding.", "In the potential, 10 of the 10 paths that were found reached the product with no saddle.", "HSE06-D3(BJ)'s exact exchange is on VASP's coarser grid (PRECFOCK = Fast). "], "states": {"about": "All of these are r²SCAN+rVV10's, unless a key names another method. An atom's number is its place in the cell, and a bonded neighbour is any atom within about 1.3 times the sum of the covalent radii, which at a saddle can be a mere contact. Energies count from the surface before the step, with any arriving gas far away. An imaginary wavenumber is from DFT's curvature along a direction that the optimiser's model gave, so its size is roughly a lower limit. Stiff vibrations are the harmonic ones above 1300 cm⁻¹, of the atoms around the reacting bonds alone. An atom's moment is that within its Voronoi cell. A slab's gap and edges are those of the whole thin slab at its k-points, surface states and underside included, so they aren't the material's own. Those points omit Γ, so they can overstate even the slab's gap, and serve only to compare states. Where a molecule has no bound empty level, its LUMO is a state of its box. The dipole is the whole cell's, and is positive where its positive end is on top. Bader's charges are left out where their basins were doubtful, and on a slab with covalent bonds between like atoms, where their signs can mislead. Hirshfeld's are on another scale, and are usually several times smaller. ", "in_order": [{"state": "the surface before the step", "is": "a minimum", "lengths_Å": {"Si5–H83": 1.49}, "stiff_vibrations_per_cm": [2144, 2146, 2150], "bonded_neighbours_Å": {"Si5": "H83 1.49, Si2 2.34, Si3 2.34, Si17 2.35", "H83": "Si5 1.49"}, "hirshfeld_charges_e": {"Si5": 0.07, "H83": -0.07}, "gap_eV": {"r²SCAN+rVV10": 2.07, "HSE06-D3(BJ)": 2.51}, "band_edges_from_the_vacuum_eV": {"r²SCAN+rVV10": {"highest_filled": -5.3, "lowest_empty": -3.23}, "HSE06-D3(BJ)": {"highest_filled": -5.53, "lowest_empty": -3.03}}, "dipole_e_Å": 0.0}, {"state": "the arriving gas", "is": "a molecule of CH₃", "stiff_vibrations_per_cm": [1393, 1394, 3103, 3287, 3291], "bonded_neighbours_Å": {"C85": "H86 1.08, H87 1.08, H88 1.08"}, "hirshfeld_charges_e": {"C85": -0.12}, "moments_muB": {"molecule": 1.0, "C85": 0.73}, "homo_lumo_gap_eV": {"r²SCAN+rVV10": 3.83, "HSE06-D3(BJ)": 4.4}}, {"state": "the path's start", "is": "a minimum", "energy_eV": -0.11, "lengths_Å": {"C85–H83": 2.99, "Si5–H83": 1.49}, "stiff_vibrations_per_cm": [1385, 1389, 2142, 2155, 2159, 3097, 3282, 3284], "bonded_neighbours_Å": {"Si5": "H83 1.49, Si2 2.34, Si3 2.34, Si17 2.35", "H83": "Si5 1.49", "C85": "H88 1.08, H86 1.08, H87 1.08"}, "hirshfeld_charges_e": {"Si5": 0.07, "H83": -0.07, "C85": -0.11}, "moments_muB": {"cell": 1.0, "C85": 0.72}, "gap_eV": {"r²SCAN+rVV10": 2.07, "HSE06-D3(BJ)": 2.5}, "dipole_e_Å": 0.02}, {"state": "intermediate 1", "is": "a minimum", "energy_eV": -0.09, "lengths_Å": {"C85–H83": 2.92, "Si5–H83": 1.5}}, {"state": "the saddle", "is": "a saddle", "energy_eV": -0.04, "lengths_Å": {"C85–H83": 1.85, "Si5–H83": 1.56}, "angles_deg": {"Si5–H83–C85": 165}, "imaginary_wavenumber_per_cm": 345, "stiff_vibrations_per_cm": [1389, 1392, 1429, 2140, 2142, 3089, 3263, 3269], "bonded_neighbours_Å": {"Si5": "H83 1.56, Si2 2.34, Si3 2.34, Si17 2.35", "H83": "Si5 1.56", "C85": "H88 1.08, H87 1.08, H86 1.08"}, "hirshfeld_charges_e": {"Si5": 0.06, "H83": -0.05, "C85": -0.1}, "moments_muB": {"cell": 1.0, "C85": 0.57, "Si5": 0.11}, "gap_eV": {"r²SCAN+rVV10": 1.94, "HSE06-D3(BJ)": 2.44}, "dipole_e_Å": 0.06}, {"state": "the path's end", "is": "a minimum", "energy_eV": -1.28, "lengths_Å": {"C85–H83": 1.09, "Si5–H83": 3.06}, "bonded_neighbours_Å": {"Si5": "Si3 2.33, Si2 2.33, Si17 2.33", "H83": "C85 1.09", "C85": "H87 1.09, H86 1.09, H88 1.09, H83 1.09"}, "hirshfeld_charges_e": {"Si5": 0.04, "H83": 0.02, "C85": -0.17}, "moments_muB": {"cell": 1.0, "Si5": 0.6}, "gap_eV": {"r²SCAN+rVV10": 1.19, "HSE06-D3(BJ)": 1.55}, "dipole_e_Å": 0.0}, {"state": "the surface after the step", "is": "a minimum", "stiff_vibrations_per_cm": [2150, 2153], "bonded_neighbours_Å": {"Si5": "Si3 2.33, Si2 2.33, Si17 2.33"}, "hirshfeld_charges_e": {"Si5": 0.02}, "moments_muB": {"cell": 1.0, "Si5": 0.66}, "gap_eV": {"r²SCAN+rVV10": 1.21, "HSE06-D3(BJ)": 1.57}, "band_edges_from_the_vacuum_eV": {"r²SCAN+rVV10": {"highest_filled": -5.06, "lowest_empty": -3.86}, "HSE06-D3(BJ)": {"highest_filled": -5.27, "lowest_empty": -3.7}}, "dipole_e_Å": -0.01}, {"state": "the leaving gas", "is": "a molecule of CH₄", "lengths_Å": {"C85–H83": 1.09}, "bonded_neighbours_Å": {"H83": "C85 1.09", "C85": "H88 1.09, H87 1.09, H83 1.09, H86 1.09"}, "hirshfeld_charges_e": {"H83": 0.04, "C85": -0.16}, "homo_lumo_gap_eV": {"r²SCAN+rVV10": 9.67, "HSE06-D3(BJ)": 10.15}}]}, "structures": {"about": "Positions in Å of the reacting groups and the atoms that hold them, with the vacuum along +z. The slab is periodic in its plane, so two bonded atoms may be printed a cell apart. The minima and saddles are r²SCAN+rVV10's.", "the path's start": "Si2 3.84 1.37 14.87; Si3 7.69 1.36 14.87; Si5 5.77 2.71 14.87; Si17 5.77 4.07 12.96; H83 5.76 3.60 16.07; C85 7.07 2.25 18.39; H86 6.49 1.35 18.29; H87 8.14 2.23 18.19; H88 6.61 3.17 18.72", "the saddle": "Si2 3.85 1.37 14.87; Si3 7.68 1.37 14.87; Si5 5.77 2.72 14.88; Si17 5.77 4.08 12.97; H83 5.79 3.55 16.20; C85 5.91 4.10 17.96; H86 5.15 3.44 18.35; H87 6.95 3.83 18.10; H88 5.66 5.14 17.79", "the path's end": "Si2 3.84 1.37 14.88; Si3 7.69 1.37 14.88; Si5 5.76 2.67 14.81; Si17 5.77 4.08 12.96; H83 5.87 4.41 17.32; C85 6.07 4.80 18.32; H86 5.43 4.30 19.04; H87 7.12 4.63 18.57; H88 5.87 5.88 18.33"}, "run_times": ["relaxations with the learned potential PET-MAD and D3(BJ) (84 atoms): 26 s on 8 vCPUs (AMD EPYC).", "search for the step's paths with the learned potential PET-MAD and D3(BJ) (88 atoms): 501 s on 16 vCPUs (AMD EPYC).", "single points of a molecule or a capped cluster in HSE06-D3(BJ), ωB97M-V, r²SCAN+rVV10, in a triple-zeta basis, in PySCF, 7 runs (4 to 18 atoms): 9 to 164 s each on 8 vCPUs (AMD EPYC, Intel Xeon).", "CCSD(T) of a molecule or a capped cluster in a triple-zeta basis, with MP2 in a quadruple-zeta one, in PySCF, 3 runs (4 to 14 atoms): 7 to 111 s each on 8 vCPUs (AMD EPYC, Intel Xeon).", "CCSD(T) of a molecule or a capped cluster in a triple-zeta basis, with MP2 in a quadruple-zeta one, in PySCF, 4 runs (13 to 18 atoms): 163 to 437 s each on 16 vCPUs (Intel Xeon)."]}